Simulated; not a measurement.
{"formula": "NaCuZn2Cl6", "space_group": "C2/c", "property": "refractive index and optical absorption", "method": {"name": "r²SCAN+rVV10 by independent particles, moved to HSE06's gap, without excitons, local fields, phonons or spin–orbit coupling", "program": "dft", "known_error": "In our tests on 54 crystals with direct gaps over 1.2 eV, it missed the refractive index measured below the gap by 3% on average, while Abbe numbers were about a quarter too high, and absorption near the edge was often only half the measured."}, "notes": ["The onsets share the error of HSE06's gap. In our tests on 80 compounds of Cu or Ag, HSE06 missed the measured gap by 0.35 eV on average, and was usually too narrow.", "The remaining notes are on the crystal's structure and ground state.", "r²SCAN binds monovalent Cu in halides too weakly against divalent Cu and the metal, by 0.3 to 0.5 eV for each Cu atom in our tests against measurement. So it makes the real CuCl, CuBr and CuI unstable, and halides with less Cu too stable.", "r²SCAN+rVV10 puts Cu's and Ag's filled d levels too high, so such a compound's gap is typically 1 to 2 eV too narrow, and can close."], "values": {"refractive_index_at_long_wavelengths": 1.74, "electronic_permittivity": 3.02, "refractive_index_at_589_nm": 1.77, "refractive_index_at_589_nm_by_polarisation": {"along b": 1.76, "at 33° from a": 1.76, "at 53° from c": 1.78}, "birefringence_at_long_wavelengths": 0.025, "birefringence_at_589_nm": 0.026, "abbe_number": 37, "onset_of_direct_absorption_at_1_per_μm_eV": 4.18, "onset_above_band_gap_eV": 0.54, "onset_of_direct_absorption_at_10_per_μm_eV": 5.0, "direct_absorption_at_589_nm_per_μm": 0, "efficiency_of_an_ideal_solar_cell_0.5_μm_thick_by_direct_absorption_percent": 0.2}, "structure": {"cell": {"a": 12.627, "b": 11.615, "c": 6.708, "beta": 109.09}, "sites": [["Na", "4e", 0, 0.1119, 0.25], ["Cu", "4e", 0, 0.7782, 0.25], ["Zn", "8f", 0.1886, 0.4218, 0.2252], ["Cl", "8f", 0.1225, 0.2517, 0.0711], ["Cl", "8f", 0.1222, 0.0745, 0.6562], ["Cl", "8f", 0.1268, 0.4231, 0.5127]], "relaxed_in": "r²SCAN+rVV10", "starting_structure": "a calculated one from the Alexandria database"}, "ground_state": {"method": "r²SCAN+rVV10", "program": "dft", "energy_above_hull_meV_per_atom": 38, "magnetic_order": "none"}, "notes_on_the_results": {"notes": ["Every transition is moved up by 1.42 eV, which makes the least direct gap 3.64 eV, as in HSE06. That is also its band gap.", "The transition across r²SCAN+rVV10's least direct gap, at Γ, is weak: its Kane energy 2|p|²/m is 0.12 eV, as a mean over polarisations. The first transition at that point whose mean Kane energy is 1 eV or more lies 2.53 eV higher.", "Direct absorption that is under 1 per μm, but can still matter in a thick piece, begins at the least direct gap of 3.64 eV.", "Some polarisation reaches 1 per μm at 3.87 eV, and at 4.44 eV all of them do, a spread of 0.57 eV. The first polarisation lies along b and the last nearly perpendicular to the ab plane, 90° apart.", "Up to 11 eV, the mean ε₂, smoothed by 0.1 eV, has peaks of 0.72 at 5.1 eV and 4.4 at 10.4 eV."]}, "run_times": {"this_property": ["HSE06 single point with band energies (20 atoms, 24 k-points, bands at 4 k-points): 38 s on 16 vCPUs (Intel Xeon).", "r²SCAN+rVV10 single point with independent-particle optics (20 atoms, 40 k-points, 20-point k-mesh for the optics, 180 bands, k·p interpolation between the k-points): 34 s on 16 vCPUs (Intel Xeon).", "r²SCAN+rVV10 single point with independent-particle optics (20 atoms, 40 k-points, 1 k-point for the optics, 34 empty bands): 20 s on 16 vCPUs (Intel Xeon).", "Together these used 25 vCPU-minutes."]}}